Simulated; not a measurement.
{"formula": "Ba5MgIn2", "space_group": "I4/mcm", "property": "electric field gradients and quadrupole couplings", "method": {"name": "r²SCAN", "program": "dft", "known_error": "In our tests on 74 crystals, none a known magnet or with a U, 83 quadrupole couplings lay typically 10% from the measured ones, but small ones can be far off, and in four salts with nearly degenerate d orbitals Fe's Mössbauer splittings were mostly 1.6 to 3 times too large."}, "notes": ["The gradients are for atoms at rest. Vzz is the tensor's principal value of largest size. A coupling is the size of eQVzz/h, for the isotope's tabulated quadrupole moment Q (Stone, IAEA, INDC(NDS)-0833, 2021). A site's number counts its element's sites in the structure's order.", "Spin–orbit coupling is left out, which can move the gradients at and beside In. In our tests it moved some heavy elements' by next to nothing, and Bi's in Bi₂Se₃ by over half."], "caution": "Some of these results are doubtful; see the notes after them.", "values": {"sites": {"Ba1": {"Vzz_1e21_V_per_m2": 8.77, "asymmetry": 0.04, "isotope": "137Ba", "quadrupole_coupling_size_MHz": 50.1, "highest_NQR_line_MHz": 25.0}, "Ba2": {"Vzz_1e21_V_per_m2": 3.76, "asymmetry": 0.95, "isotope": "137Ba", "quadrupole_coupling_size_MHz": 21.4, "highest_NQR_line_MHz": 12.2}, "Mg": {"Vzz_1e21_V_per_m2": -0.34, "asymmetry": 0.32, "isotope": "25Mg", "quadrupole_coupling_size_MHz": 1.65, "highest_NQR_line_MHz": 0.485}, "In": {"Vzz_1e21_V_per_m2": 10.1, "asymmetry": 0.62, "isotope": "115In", "quadrupole_coupling_size_MHz": 188, "highest_NQR_line_MHz": 30.4}}}, "structure": {"cell": {"a": 9.592, "c": 16.682}, "sites": [["Ba", "4c", 0, 0, 0], ["Ba", "16l", 0.1719, 0.6719, 0.1378], ["Mg", "4a", 0, 0, 0.25], ["In", "8h", 0.3843, 0.8843, 0]], "relaxed_in": "r²SCAN", "starting_structure": "a calculated one from the Alexandria database"}, "ground_state": {"method": "r²SCAN", "program": "dft", "energy_above_hull_meV_per_atom": 53, "magnetic_order": "antiferromagnetic", "kind_of_order_is_decided_in_this_method": false}, "notes_on_the_results": {"notes": ["By Löwdin's projections, In's p orbital along the axis of Vzz holds 0.75 electrons, and the two across it 0.81 each on average. These counts move charge from anions to cations, so they compare only between sites with like neighbours, and to about 0.03 electron. In our tests an imbalance of under 0.2 electron followed the gradient poorly.", "At Ba1, Ba2 and Mg, a coarser mesh of k-points may change the gradient by up to a quarter, or by 0.04 × 10²¹ V/m² where it is small.", "The gradients are those of the magnetic state, whose order, uneven filling of the orbitals or slight distortion can give a site a gradient or an asymmetry that the structure's symmetry forbids. Where it makes a site's atoms differ, the largest is given. Vzz runs from +8.4 to +10.1 at In, from +8.34 to +8.77 at Ba1 and from −3.27 to +3.76 at Ba2. An NQR line leaves out the hyperfine field of that order, which would split it.", "Where the asymmetry is near 1, Vzz's sign and axis say little.", "The remaining notes are on the crystal's structure and ground state.", "The magnetic order is undecided, since the lowest states are too close to rank with confidence. DFT often gives a metal weak moments that the real one lacks, so this one's may not be real.", "In its magnetic order, a distortion strains the crystal by up to 0.9% and shifts atoms by up to 0.05 Å, which is averaged out in the structure that is given."]}, "run_times": {"this_property": ["r²SCAN single point with electric field gradients, with its SCF unconverged, 4 runs (32 atoms, spin-polarised): from 11 min (48 k-points) to 66 min (90 k-points) on 16 vCPUs (AMD EPYC), summing to 2.1 h.", "r²SCAN single point with electric field gradients, 2 runs (32 atoms, spin-polarised): 15 min (48 k-points) and 17 min (90 k-points) on 32 vCPUs (AMD EPYC).", "r²SCAN single point, with its SCF unconverged (32 atoms, 64 k-points, spin-polarised): 17 min on 16 vCPUs (AMD EPYC).", "r²SCAN single point (32 atoms, 64 k-points, spin-polarised): 17 min on 32 vCPUs (AMD EPYC).", "Together these used 64 vCPU-hours."]}}